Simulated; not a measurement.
{"series": "Guests making the same hops into vacancies of amorphous Pd₈₀Si₂₀, in which only the guest changes", "guest": "La", "host": "amorphous Pd₈₀Si₂₀", "what": "One La atom on a site of Pd, hopping into a vacancy of that site's element beside it. A real glass needn't diffuse by vacancies, which can close up, above all when it's warm.", "method": "Plane-wave PAW DFT in our DFT code, in neutral cells at the host's own lattice, with a Gaussian smearing of 0.1 eV and no vibrational terms. r²SCAN relaxed the atoms to about 0.025 eV/Å, and ran climbing-image elastic bands to 0.06, at the one k-point (¼, ¼, ¼) and without the program's default test that a top has only one unstable direction. Its energies are single points with a search for lower electronic states, on a shifted 2×2×2 mesh, with a smooth cutoff centred on 510 eV, and are extrapolated to no smearing. PBEsol and RPBE have the same structures, scaled to the host's volume in that functional, with no relaxation or search of their own, so a very low barrier can come out negative. They start from r²SCAN's state, or for a foreign guest from V to Ni afresh, with a moment on it.", "search": "The learned potential PET-MAD-S 1.6 tried 24 random vacancies, each with up to three of its nearest like atoms. 17 stayed open at both ends of a hop with a barrier, and each took its easiest such hop. r²SCAN ran 12 of them for the host's own atom, and these are among those that it confirmed. So they aren't a fair sample of all its sites, and probably favour that atom over a guest. A guest starts from that atom's band. The potential also relaxed three bowed paths for it, and r²SCAN ran the lowest that went another way, if that was about as low. Other neighbours' hops, and the vacancy's way back round the guest, weren't tried.", "definitions": "The substitution energy is that of exchanging a host atom for the guest, with both elements as reservoirs. It and the binding count from any lower state to which the host relaxed once its atom was put back (host_settled_by_eV). A vacancy's formation energy is against its own element too. The binding is positive where the guest makes the vacancy cheaper to form. The barrier is the path's top over its start. The activation over the host's own atom is the guest's barrier, less that atom's on the same hop and less the binding. An element's reference is its crystal, relaxed in each functional: double hexagonal close-packed La; face-centred cubic Pd (μB an atom: 0.4 in r²SCAN, 0.2 in PBEsol, 0.4 in RPBE, though the real metal is no magnet). A rate is (kT/h) exp(−barrier/kT), with that prefactor assumed, for a guest that is already at the start. It ignores the hop back, and so is no rate of diffusion. Neighbours lie within 0.45 Å of the sum of the two covalent radii. Charges and volumes are Bader's, and are null where the program warned of unstable basins at or beside the guest, and for Be, whose charges proved erratic. Moments are Hirshfeld's, and in a host that is otherwise no magnet a small one on the cell alone may be an artefact. atoms_near lists those within 3.6 Å of the guest, by their x, y and z from it in Å. band is at the one k-point, and gives each image's distance of the guest from its start in Å, and its energy in eV. Of the other bands, an unfinished one was usually stopped as too high, so its top is no saddle, and one to no well ends under 0.05 eV below its top. band's_warnings are the program's own codes. estimated_change_at_a_relaxed_volume_eV comes from the pressures and the bulk modulus, and isn't included in any value.", "lab_check": "This missed its check. In 16 cases in Pd–Cu–Si and Fe–Ni–B glasses, changes between guests in the main method's mean activation over the host's own atom were set against those in measured activation energies of diffusion (as tabulated by Faupel et al., Rev. Mod. Phys., 2003). They were off by a mean of 0.92 eV, or 105% of their measured size, and 20 of the 45 over 0.3 eV had the right sign. No barrier, binding, substitution energy or vacancy's energy was checked by itself.", "known_errors": "Sites differ, and one guest's barriers in one host scatter by a median 60% of their mean. A missed path leaves a barrier too high. Twice as many bowed paths from another seed moved 48 barriers by a mean of 0.000 eV (0.0% of their mean size). Going from the one k-point to the mesh moved 1309 barriers of voids and vacancies by a mean of 0.05 eV (5% of their mean size), and a 3×3×3 mesh then moved 16 voids' barriers by a mean of 0.02 eV (1% of their mean size). VASP's r²SCAN, on the same structures, differed from 23 barriers by a mean of 0.005 eV (0.5% of their mean size). The test of a top's order left 13 voids' barriers unchanged, 12 of them in metallic glasses. Three more, in trial cells of nitrides, gave no comparison, as the repeat found a lower start. No larger cell was tried.", "the_host": {"cells": "3 periodic cells with no surface, chosen from four or five for a low energy and no strong Bragg peak, though so small a cell can be partly ordered or demixed. Learned potentials quenched them from the melt (NEP89, under 1 GPa, at about 2 and 8 K/ps). The learned PET-MAD-S 1.6 annealed each briefly and kept whichever of 490 or more local disturbances, swaps of unlike atoms among them, lowered it, and r²SCAN relaxed it to about zero stress. Such a glass can still settle further, and a deposited film can be more porous, less pure or crystalline.", "atoms_in_a_cell": {"Pd": 80, "Si": 20}, "in_r²SCAN_without_spin": {"density_g_cm3": 10.2, "one_cell's_rough_bulk_modulus_GPa": 170, "states_at_the_Fermi_level_per_eV_and_atom": 0.42, "mean_Bader_charges_e": {"Pd": -0.27, "Si": 1.08}}}, "over_the_hops": {"on_Pd_sites": {"substitution_energy_eV": {"count": 4, "mean": {"r²SCAN": -1.03, "PBEsol": -0.95, "RPBE": -1.06}, "r²SCAN's_range": [-2.01, -0.14], "r²SCAN's_standard_error": 0.46, "methods'_agreement_beyond_0.05_eV": {"on_each_member's_sign": {"agree": 4, "disagree": 0}, "on_each_pair's_order": {"agree": 5, "disagree": 0, "too_close_to_tell": 1}}}, "binding_to_the_vacancy_eV": null, "barrier_eV": null, "activation_over_the_host's_own_atom_eV": null}}, "hops": [{"hop": 1, "cell": 1, "between_sites_of": "Pd", "no_barrier": "From both sites the guest relaxed to within 1 Å of one place, so it makes no hop between them.", "no_binding": "The guest's places with and without the vacancy are 1.8 Å apart, so the difference between two sites would count as binding.", "doubts": ["At the start, the guest lies over 1 Å from its place in the hop of the host's own atom."], "substitution_energy_eV": {"r²SCAN": -2.01, "PBEsol": -1.93, "RPBE": -1.95}, "barrier_of_the_host's_own_atom_eV": {"r²SCAN": 0.18, "PBEsol": 0.19, "RPBE": 0.17}, "vacancy's_formation_energy_with_no_guest_eV": {"PBEsol": 1.27, "RPBE": 0.98}, "in_r²SCAN": {"with_no_vacancy": {"distance_from_the_site_Å": 0.4, "neighbours": {"Pd": {"count": 13, "shortest_Å": 2.79, "mean_Å": 3.08}, "Si": {"count": 1, "shortest_Å": 3.23, "mean_Å": 3.23}}, "charge_e": 1.53, "volume_Å³": 18.4, "moment_μB": 0.0}, "at_the_start": {"neighbours": {"Pd": {"count": 15, "shortest_Å": 2.91, "mean_Å": 3.36}, "Si": {"count": 2, "shortest_Å": 3.37, "mean_Å": 3.46}}, "charge_e": 1.65, "volume_Å³": 20.7, "moment_μB": 0.0, "atoms_near": "Pd 0.36 -0.27 -2.88; Pd -0.83 2.20 1.73; Pd 0.30 0.01 2.91; Pd -1.11 -2.24 1.61; Pd 1.51 1.99 -1.89; Pd 1.77 -2.00 1.76; Pd 0.44 -3.24 -0.39; Pd -2.42 0.45 -2.20; Pd -3.07 -1.31 -0.29; Pd -3.04 1.42 0.19; Si -0.80 2.17 -2.45; Si 3.39 -1.06 0.08"}}}, {"hop": 2, "cell": 1, "between_sites_of": "Pd", "no_barrier": "From both sites the guest relaxed to within 1 Å of one place, so it makes no hop between them.", "no_binding": "The guest's places with and without the vacancy are 1.0 Å apart, so the difference between two sites might count as binding.", "doubts": ["At the start, the guest lies over 1 Å from its place in the hop of the host's own atom."], "substitution_energy_eV": {"r²SCAN": -1.61, "PBEsol": -1.59, "RPBE": -1.62}, "barrier_of_the_host's_own_atom_eV": {"r²SCAN": 0.32, "PBEsol": 0.11, "RPBE": 0.32}, "vacancy's_formation_energy_with_no_guest_eV": {"r²SCAN": 1.43, "PBEsol": 1.51, "RPBE": 1.29}, "in_r²SCAN": {"with_no_vacancy": {"distance_from_the_site_Å": 0.2, "neighbours": {"Pd": {"count": 12, "shortest_Å": 2.76, "mean_Å": 2.99}, "Si": {"count": 2, "shortest_Å": 3.16, "mean_Å": 3.17}}, "charge_e": 1.48, "volume_Å³": 17.8, "moment_μB": 0.0}, "at_the_start": {"neighbours": {"Pd": {"count": 14, "shortest_Å": 2.65, "mean_Å": 3.27}, "Si": {"count": 4, "shortest_Å": 3.18, "mean_Å": 3.3}}, "charge_e": 1.58, "volume_Å³": 19.4, "moment_μB": 0.0}}}, {"hop": 3, "cell": 2, "between_sites_of": "Pd", "no_barrier": "From both sites the guest relaxed to within 1 Å of one place, so it makes no hop between them.", "no_binding": "The guest's places with and without the vacancy are 2.2 Å apart, so the difference between two sites would count as binding.", "doubts": ["At the start, the guest lies over 1 Å from its place in the hop of the host's own atom."], "substitution_energy_eV": {"r²SCAN": -0.14, "PBEsol": -0.14, "RPBE": -0.25}, "barrier_of_the_host's_own_atom_eV": {"r²SCAN": 0.32, "PBEsol": 0.37, "RPBE": 0.31}, "vacancy's_formation_energy_with_no_guest_eV": {"r²SCAN": 1.72, "PBEsol": 1.92, "RPBE": 1.55}, "in_r²SCAN": {"with_no_vacancy": {"distance_from_the_site_Å": 0.2, "neighbours": {"Pd": {"count": 12, "shortest_Å": 2.68, "mean_Å": 3.04}, "Si": {"count": 4, "shortest_Å": 3.0, "mean_Å": 3.23}}, "charge_e": 1.43, "volume_Å³": 17.1, "moment_μB": 0.0}, "at_the_start": {"neighbours": {"Pd": {"count": 14, "shortest_Å": 2.83, "mean_Å": 3.21}, "Si": {"count": 2, "shortest_Å": 3.27, "mean_Å": 3.32}}, "charge_e": 1.59, "volume_Å³": 19.4, "moment_μB": 0.0, "atoms_near": "Pd -2.12 1.76 -0.63; Pd 1.00 -1.60 2.26; Pd -0.74 0.26 -2.88; Pd 0.49 1.07 2.78; Pd 0.44 2.54 -1.64; Pd 2.72 1.30 -0.57; Pd -0.64 -2.39 -1.88; Pd -2.84 -0.86 -1.10; Pd 2.20 -0.88 -2.11; Pd 1.46 -2.90 -0.29; Si -1.27 -2.22 2.04; Pd -2.30 1.17 2.04; Si 2.71 0.99 1.75; Pd 3.30 -1.13 0.74"}}}, {"hop": 4, "cell": 3, "between_sites_of": "Pd", "no_barrier": "From both sites the guest relaxed to within 1 Å of one place, so it makes no hop between them.", "no_binding": "The guest's places with and without the vacancy are 2.3 Å apart, so the difference between two sites would count as binding.", "doubts": ["At the start, the guest lies over 1 Å from its place in the hop of the host's own atom."], "substitution_energy_eV": {"r²SCAN": -0.37, "PBEsol": -0.16, "RPBE": -0.41}, "barrier_of_the_host's_own_atom_eV": {"r²SCAN": 0.45, "PBEsol": 0.36, "RPBE": 0.44}, "vacancy's_formation_energy_with_no_guest_eV": {"r²SCAN": 1.2, "PBEsol": 1.44, "RPBE": 1.07}, "in_r²SCAN": {"with_no_vacancy": {"distance_from_the_site_Å": 0.1, "neighbours": {"Pd": {"count": 13, "shortest_Å": 2.87, "mean_Å": 3.2}, "Si": {"count": 3, "shortest_Å": 3.15, "mean_Å": 3.23}}, "charge_e": 1.56, "volume_Å³": 19.0, "moment_μB": 0.0}, "at_the_start": {"neighbours": {"Pd": {"count": 12, "shortest_Å": 2.85, "mean_Å": 3.18}, "Si": {"count": 4, "shortest_Å": 3.09, "mean_Å": 3.22}}, "charge_e": 1.57, "volume_Å³": 18.8, "moment_μB": 0.0, "atoms_near": "Pd 2.77 0.12 -0.69; Pd -2.19 1.08 -1.53; Pd 0.22 1.15 2.69; Pd -2.38 -1.59 -0.66; Pd 0.87 -1.87 -2.17; Pd 0.51 -1.64 2.48; Pd -2.22 -0.49 1.99; Pd 0.53 1.37 -2.67; Si 2.30 1.48 1.44; Si -1.16 -0.76 -2.82; Si -1.33 -2.64 1.40; Pd 2.04 -2.56 0.20; Si -1.95 2.00 1.89"}}}], "run_times": ["r²SCAN relaxations and elastic bands in our DFT code, for a hop into a vacancy, 4 runs (99 atoms): 26 to 36 s each on one H200.", "searches for lower electronic states, and single points in r²SCAN, PBEsol and RPBE, in our DFT code, 4 runs (99 atoms): 2,471 to 2,570 s each on 16 vCPUs (AMD EPYC, Intel Xeon).", "a search for paths on the learned potential PET-MAD-S 1.6, 4 runs (99 atoms): 51 to 508 s each on 4 vCPUs (AMD EPYC, Intel Xeon).", "r²SCAN relaxations and elastic bands in our DFT code, for a hop into a vacancy, 4 runs (99 atoms): 17 to 33 s each on one H100.", "searches for lower electronic states, and single points in r²SCAN, PBEsol and RPBE, in our DFT code, 9 runs (99 to 100 atoms): 32 to 47 s each on one H100.", "r²SCAN relaxations in our DFT code, of a guest on the host's site, 4 runs (100 atoms): 173 to 381 s each on 8 vCPUs (AMD EPYC 9755).", "r²SCAN relaxation of an element's crystal in our DFT code, 2 runs (1 to 4 atoms): 9 to 338 s each on 8 vCPUs (AMD EPYC).", "PBEsol relaxation of an element's crystal in our DFT code, 2 runs (1 to 4 atoms): 9 to 19 s each on 8 vCPUs (AMD EPYC).", "RPBE relaxation of an element's crystal in our DFT code, 2 runs (1 to 4 atoms): 8 to 20 s each on 8 vCPUs (AMD EPYC).", "searches for lower electronic states, and single points in r²SCAN, PBEsol and RPBE, in our DFT code, 2 runs (100 atoms): 31 to 34 s each on one H200."]}